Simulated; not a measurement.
{"formula": "Zn", "space_group": "P6_3/mmc", "property": "the optical frequencies, with the atoms that move in each", "method": {"name": "lattice dynamics at Γ, starting from the crystal as relaxed in r²SCAN+rVV10", "program": "our DFT code", "run_in": "r²SCAN+rVV10", "as_run": ["Our DFT code calculated the vibrations at Γ from displacements in r²SCAN+rVV10, for the relaxed crystal."], "in_general": "The harmonic frequencies at the zone centre of the primitive cell are calculated in the ground state's own method and magnetic order, for a metal or an insulator. They leave out the longitudinal shift, anharmonicity and the rest of the zone, so they can't show that a crystal is stable. Against 15 or more crystals' measurements, r²SCAN's and HSE06's highest frequency was typically 2 or 3% off, more if soft. Our DFT code gives the force constants, or VASP the forces on displaced atoms, from which our own scripts take them. The scripts impose the crystal's symmetry and the acoustic sum rule, and find the modes."}, "notes": ["Our DFT code calculated the vibrations at Γ from displacements in r²SCAN+rVV10, for the relaxed crystal."], "structure": {"cell": {"a": 2.616, "c": 4.75}, "sites": [["Zn", "2c", "1/3", "2/3", 0.25]], "relaxed_in": "r²SCAN+rVV10", "starting_structure": "a measured one from the Crystallography Open Database"}, "values": {"lowest_optical_vibration_at_Γ_in_cm⁻¹": 84, "highest_vibration_at_Γ_without_the_longitudinal_shift_in_cm⁻¹": 163}, "notes_on_the_results": {"notes": ["Optical vibrations at Γ in cm⁻¹: 84 (×2), 163.", "The root mean square of all the frequencies at Γ, with the three acoustic ones as zero, is 82 cm⁻¹."]}, "run_times": {"this_calculation": ["Our DFT code, r²SCAN+rVV10 finite-difference Γ-point phonons with their ground state (2 atoms, 8,750 k-points): 13 s on 16 vCPUs (AMD EPYC)."]}}